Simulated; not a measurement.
{"series": "the passivants of one O vacancy (at O222, a vacancy of O) in a stack of amorphous ZrO₂ on amorphous SiO₂, by the passivant", "what_changes": "the passivant", "about": "These values are gathered from the members' own records, and the series may have further members that aren't given here. A pair of members is compared in the methods that have both. The methods disagree on it if two put it in opposite orders, each by more than any stated margin, and it's otherwise too close to tell if one is within that margin. Signs are counted likewise. A percentage is null where the mean size is within the margin. Agreement between methods doesn't show that they're right.", "quantities": [{"quantity": "the binding energy against the free atoms or radicals, in eV, with the Fermi level at mid-gap in amorphous ZrO₂", "methods_and_checks": ["Plane-wave PAW DFT, with waves that fade out about a cutoff of 510 eV and end at 561, the one k-point (¼, ¼, ¼) and 0.01 eV of Gaussian smearing. The meta-GGA r²SCAN and the screened hybrid HSE06 each relaxed all the atoms, at a fixed lattice. The learned potential PET-MAD proposed the forms. Each defect is in its lowest held charge, and a group such as OH is whole unless a note says otherwise. A layer's band edges are calculated apart, in the same functional on a k-mesh, and lined up by the potential at its inner atoms. They are the bulk material's, and lack a thin layer's confinement, though a monolayer's are those of the lone sheet. A crystal's have r²SCAN's shift from spin–orbit coupling, which nothing else has, and a glass's lie in the tails of its bands. Against 10 measured activation energies of H₂'s reaction with dangling bonds and of the H's loss, with zero-point terms, HSE06 was 0.35 eV off on average (16% of their size). That missed our marks, but beat predicting no change between like cases. The others' mean misses were: HISS 0.36 eV (17%), r²SCAN 0.39 eV (18%). At the Si and Ge of a channel, its barriers counted from H₂ in the gas were on average 0.33 eV too low (21%), and its energies to free an H atom 0.48 eV too high (18%). Some of the measured barriers count from H₂ dissolved in the oxide, which could move that first error by 0.1 eV (6%) either way. Those are all in Si, SiGe, SiC or SiO₂, and no other material's, passivant's or step's energy was checked. r²SCAN's anharmonic X–H stretches were on average 2.6% from 12 measured ones, some of them on free surfaces. That failed our check, as it did no better between like cases than predicting no change. Against 10 measured levels of dangling bonds at Si and SiC under SiO₂, HSE06 was 0.58 eV off on average (28% of the gap). That failed our check, as it did no better between like cases than predicting no change. On Si its +1/0 levels were on average 0.31 eV too low (28%), and its 0/−1 levels 0.13 eV too high (12%). On SiC those of a C adatom over a second-layer C, which may not be the measured centre, were 2.01 eV too high (62%). Against 46 measured levels of main-group defects in bulk crystals, placed in the middle of such stacks' channels, HSE06 gave a value for 43, and was 0.13 eV off on average (7% of the gap). That missed our marks, but beat predicting no change between like cases. Against 24 measured levels of transition metals placed likewise, HSE06 was 0.18 eV off on average (13% of the gap). That passed our check. Against 9 measured levels in insulators, which are less surely assigned, HSE06 gave a value for 7, and was 0.54 eV off on average (8% of the insulator's calculated gap), mostly too low. That missed our marks, but beat predicting no change between like cases. Against 36 measured valence offsets at insulators, HSE06 was 0.73 eV off on average (36% of their size), mostly too low. That missed our marks, but beat predicting no change between like cases. HSE06's isotropic hyperfine couplings were a median of 22% from 9 measured ones. That missed our marks, but beat predicting no change between like cases."], "members": [{"member": "2 F", "note": "At mid-gap HSE06 has the charge +2 when bare, and 0 with the passivant. Bare: In HSE06's charge +2 every held start rebonded, so that the defect left the site at which it was made, or spread into the glass. A level to a charge that stayed includes that rearrangement, which needn't be undone when the carrier returns.", "HSE06": 8.06, "HISS": 7.98, "r²SCAN": 8.99}, {"member": "2 H", "note": "At mid-gap HSE06 has the charge +2 when bare, and +4 with the passivant. In HSE06's charge +4 the passivant has left the vacancy's neighbours, and bonds only to O72 and O80. The vacancy has itself moved or spread, so that charge's energies and levels include a rearrangement, which the bare defect's may lack. In HSE06's charge +3 the passivant has left the vacancy's neighbours, and bonds only to O215 and O50. That charge's energies and levels are those of the open vacancy with the passivant beside it. Bare: In HSE06's charge +2 every held start rebonded, so that the defect left the site at which it was made, or spread into the glass. A level to a charge that stayed includes that rearrangement, which needn't be undone when the carrier returns. With the passivant: In HSE06's charge +4 every held start rebonded, so that the defect left the site at which it was made, or spread into the glass. A level to a charge that stayed includes that rearrangement, which needn't be undone when the carrier returns. With the passivant: In r²SCAN charge +4 lies 0.45 eV lower, by its relaxation alone, once the defect has moved to a site nearby, which isn't counted here. With the passivant: In charge +4 and +2 the atoms ended in different forms in HSE06 and r²SCAN, so part of their difference is one of structure.", "HSE06": 4.94, "HISS": 5.25, "r²SCAN": 4.32}, {"member": "F", "note": "At mid-gap HSE06 has the charge +2 when bare, and +1 with the passivant. Bare: In HSE06's charge +2 every held start rebonded, so that the defect left the site at which it was made, or spread into the glass. A level to a charge that stayed includes that rearrangement, which needn't be undone when the carrier returns. With the passivant: In HSE06's charge +1 the stack has rebonded well beyond the defect, and an atom over 5 Å away has moved by over 1 Å. Its energy and levels include that rearrangement.", "HSE06": 4.53, "HISS": 4.5, "r²SCAN": 5.02}, {"member": "H", "note": "At mid-gap HSE06 has the charge +2 when bare, and +3 with the passivant. In HSE06's charge +3 the passivant has left the vacancy's neighbours, and bonds only to O50. The vacancy has itself moved or spread, so that charge's energies and levels include a rearrangement, which the bare defect's may lack. In HSE06's charge +2 the passivant has left the vacancy's neighbours, and bonds only to O50. The vacancy has itself moved or spread, so that charge's energies and levels include a rearrangement, which the bare defect's may lack. Bare: In HSE06's charge +2 every held start rebonded, so that the defect left the site at which it was made, or spread into the glass. A level to a charge that stayed includes that rearrangement, which needn't be undone when the carrier returns. With the passivant: In HSE06 these atoms have left their sites in the clean stack, by up to 2.0 Å: in charge +3, O44, O72 and O80; in charge +2, O80. The energies and levels of such a charge include that rearrangement. With the passivant: In HSE06's charge +3 and +2 the stack has rebonded well beyond the defect, and an atom over 5 Å away has moved by over 1 Å. Its energy and levels include that rearrangement.", "HSE06": 3.31, "HISS": 3.44, "r²SCAN": 3.13}, {"member": "N", "note": "At mid-gap HSE06 has the charge +2 when bare, and −1 with the passivant. In HSE06's charge +5, +2 and +1 the passivated vacancy has moved or spread, by the test that the bare one has. Such a charge's energies and levels include that rearrangement. Bare: In HSE06's charge +2 every held start rebonded, so that the defect left the site at which it was made, or spread into the glass. A level to a charge that stayed includes that rearrangement, which needn't be undone when the carrier returns. With the passivant: In HSE06 these atoms have left their sites in the clean stack, by up to 3.3 Å: in charge +5, +4 and +3, Zr10, O91 and O195; in charge +2 and +1, N226 and O50. The energies and levels of such a charge include that rearrangement. With the passivant: In HSE06's charge +5, +4, +3, +2 and +1 the stack has rebonded well beyond the defect, and an atom over 5 Å away has moved by over 1 Å. Its energy and levels include that rearrangement. With the passivant: In HSE06 the far atoms' potential fits the model of charge +5, +4 and +3 poorly, so its correction is less sure.", "HSE06": 2.47, "HISS": 1.99, "r²SCAN": 3.02}], "agreement": {"margin": 0.05, "all methods": {"on_each_member's_sign": {"agree": 5, "disagree": 0}, "on_each_pair's_order": {"agree": 9, "disagree": 1}}, "HISS against HSE06": {"on_each_member's_sign": {"agree": 5, "disagree": 0}, "on_each_pair's_order": {"agree": 10, "disagree": 0}, "mean_difference": -0.03, "mean_absolute_difference_as_percent_of_the_mean_size": 4.4, "mean_absolute_difference_in_changes_between_members_as_percent_of_their_mean_size": 14.0}, "r²SCAN against HSE06": {"on_each_member's_sign": {"agree": 5, "disagree": 0}, "on_each_pair's_order": {"agree": 9, "disagree": 1}, "mean_difference": 0.234, "mean_absolute_difference_as_percent_of_the_mean_size": 11.9, "mean_absolute_difference_in_changes_between_members_as_percent_of_their_mean_size": 29.9}}}, {"quantity": "the energy that passivation takes up, in eV, with atoms exchanged with their elements and the Fermi level at mid-gap in amorphous ZrO₂", "methods_and_checks": ["Plane-wave PAW DFT, with waves that fade out about a cutoff of 510 eV and end at 561, the one k-point (¼, ¼, ¼) and 0.01 eV of Gaussian smearing. The meta-GGA r²SCAN and the screened hybrid HSE06 each relaxed all the atoms, at a fixed lattice. The learned potential PET-MAD proposed the forms. Each defect is in its lowest held charge, and a group such as OH is whole unless a note says otherwise. A layer's band edges are calculated apart, in the same functional on a k-mesh, and lined up by the potential at its inner atoms. They are the bulk material's, and lack a thin layer's confinement, though a monolayer's are those of the lone sheet. A crystal's have r²SCAN's shift from spin–orbit coupling, which nothing else has, and a glass's lie in the tails of its bands. Against 10 measured activation energies of H₂'s reaction with dangling bonds and of the H's loss, with zero-point terms, HSE06 was 0.35 eV off on average (16% of their size). That missed our marks, but beat predicting no change between like cases. The others' mean misses were: HISS 0.36 eV (17%), r²SCAN 0.39 eV (18%). At the Si and Ge of a channel, its barriers counted from H₂ in the gas were on average 0.33 eV too low (21%), and its energies to free an H atom 0.48 eV too high (18%). Some of the measured barriers count from H₂ dissolved in the oxide, which could move that first error by 0.1 eV (6%) either way. Those are all in Si, SiGe, SiC or SiO₂, and no other material's, passivant's or step's energy was checked. r²SCAN's anharmonic X–H stretches were on average 2.6% from 12 measured ones, some of them on free surfaces. That failed our check, as it did no better between like cases than predicting no change. Against 10 measured levels of dangling bonds at Si and SiC under SiO₂, HSE06 was 0.58 eV off on average (28% of the gap). That failed our check, as it did no better between like cases than predicting no change. On Si its +1/0 levels were on average 0.31 eV too low (28%), and its 0/−1 levels 0.13 eV too high (12%). On SiC those of a C adatom over a second-layer C, which may not be the measured centre, were 2.01 eV too high (62%). Against 46 measured levels of main-group defects in bulk crystals, placed in the middle of such stacks' channels, HSE06 gave a value for 43, and was 0.13 eV off on average (7% of the gap). That missed our marks, but beat predicting no change between like cases. Against 24 measured levels of transition metals placed likewise, HSE06 was 0.18 eV off on average (13% of the gap). That passed our check. Against 9 measured levels in insulators, which are less surely assigned, HSE06 gave a value for 7, and was 0.54 eV off on average (8% of the insulator's calculated gap), mostly too low. That missed our marks, but beat predicting no change between like cases. Against 36 measured valence offsets at insulators, HSE06 was 0.73 eV off on average (36% of their size), mostly too low. That missed our marks, but beat predicting no change between like cases. HSE06's isotropic hyperfine couplings were a median of 22% from 9 measured ones. That missed our marks, but beat predicting no change between like cases."], "members": [{"member": "2 F", "note": "At mid-gap HSE06 has the charge +2 when bare, and 0 with the passivant. Bare: In HSE06's charge +2 every held start rebonded, so that the defect left the site at which it was made, or spread into the glass. A level to a charge that stayed includes that rearrangement, which needn't be undone when the carrier returns.", "HSE06": -6.5, "HISS": -6.68, "r²SCAN": -7.28}, {"member": "2 H", "note": "At mid-gap HSE06 has the charge +2 when bare, and +4 with the passivant. In HSE06's charge +4 the passivant has left the vacancy's neighbours, and bonds only to O72 and O80. The vacancy has itself moved or spread, so that charge's energies and levels include a rearrangement, which the bare defect's may lack. In HSE06's charge +3 the passivant has left the vacancy's neighbours, and bonds only to O215 and O50. That charge's energies and levels are those of the open vacancy with the passivant beside it. Bare: In HSE06's charge +2 every held start rebonded, so that the defect left the site at which it was made, or spread into the glass. A level to a charge that stayed includes that rearrangement, which needn't be undone when the carrier returns. With the passivant: In HSE06's charge +4 every held start rebonded, so that the defect left the site at which it was made, or spread into the glass. A level to a charge that stayed includes that rearrangement, which needn't be undone when the carrier returns. With the passivant: In r²SCAN charge +4 lies 0.45 eV lower, by its relaxation alone, once the defect has moved to a site nearby, which isn't counted here. With the passivant: In charge +4 and +2 the atoms ended in different forms in HSE06 and r²SCAN, so part of their difference is one of structure.", "r²SCAN": 0.35}, {"member": "F", "note": "At mid-gap HSE06 has the charge +2 when bare, and +1 with the passivant. Bare: In HSE06's charge +2 every held start rebonded, so that the defect left the site at which it was made, or spread into the glass. A level to a charge that stayed includes that rearrangement, which needn't be undone when the carrier returns. With the passivant: In HSE06's charge +1 the stack has rebonded well beyond the defect, and an atom over 5 Å away has moved by over 1 Å. Its energy and levels include that rearrangement.", "HSE06": -3.75, "HISS": -3.85, "r²SCAN": -4.17}, {"member": "H", "note": "At mid-gap HSE06 has the charge +2 when bare, and +3 with the passivant. In HSE06's charge +3 the passivant has left the vacancy's neighbours, and bonds only to O50. The vacancy has itself moved or spread, so that charge's energies and levels include a rearrangement, which the bare defect's may lack. In HSE06's charge +2 the passivant has left the vacancy's neighbours, and bonds only to O50. The vacancy has itself moved or spread, so that charge's energies and levels include a rearrangement, which the bare defect's may lack. Bare: In HSE06's charge +2 every held start rebonded, so that the defect left the site at which it was made, or spread into the glass. A level to a charge that stayed includes that rearrangement, which needn't be undone when the carrier returns. With the passivant: In HSE06 these atoms have left their sites in the clean stack, by up to 2.0 Å: in charge +3, O44, O72 and O80; in charge +2, O80. The energies and levels of such a charge include that rearrangement. With the passivant: In HSE06's charge +3 and +2 the stack has rebonded well beyond the defect, and an atom over 5 Å away has moved by over 1 Å. Its energy and levels include that rearrangement.", "HSE06": -1.05, "HISS": -1.18, "r²SCAN": -0.8}, {"member": "N", "note": "At mid-gap HSE06 has the charge +2 when bare, and −1 with the passivant. In HSE06's charge +5, +2 and +1 the passivated vacancy has moved or spread, by the test that the bare one has. Such a charge's energies and levels include that rearrangement. Bare: In HSE06's charge +2 every held start rebonded, so that the defect left the site at which it was made, or spread into the glass. A level to a charge that stayed includes that rearrangement, which needn't be undone when the carrier returns. With the passivant: In HSE06 these atoms have left their sites in the clean stack, by up to 3.3 Å: in charge +5, +4 and +3, Zr10, O91 and O195; in charge +2 and +1, N226 and O50. The energies and levels of such a charge include that rearrangement. With the passivant: In HSE06's charge +5, +4, +3, +2 and +1 the stack has rebonded well beyond the defect, and an atom over 5 Å away has moved by over 1 Å. Its energy and levels include that rearrangement. With the passivant: In HSE06 the far atoms' potential fits the model of charge +5, +4 and +3 poorly, so its correction is less sure.", "HSE06": 2.43, "HISS": 2.7, "r²SCAN": 1.77}]}, {"quantity": "the level +4/+3 with the passivant, in eV over the valence edge of amorphous ZrO₂"}, {"quantity": "the level +3/+2 with the passivant, in eV over the valence edge of amorphous ZrO₂"}, {"quantity": "the level +2/+1 with the passivant, in eV over the valence edge of amorphous ZrO₂"}, {"quantity": "the level +1/0 with the passivant, in eV over the valence edge of amorphous ZrO₂"}]}